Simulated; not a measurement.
{"material": "amorphous Co₅₆Si₁₆Zr₁₅B₁₃", "nominal_atomic_percent": {"B": 13.0, "Co": 56.0, "Si": 16.0, "Zr": 15.0}, "how_its_cells_were_made": "The learned potential PET-OMat-S 1.0 cooled 4 melts of about 100 atoms (starting temperature 3100 to 3500 K) at 86 to 97 K/ps, with its pressure corrected to DFT's, to 45% of their starting temperature, and then to 300 K in a few ps. VASP, in r²SCAN at one k-point, with collinear spin from a ferromagnetic start, then relaxed each glass's atoms and volume at 0 K. So fast a quench leaves more disorder than a real glass has, and the composition may really crystallise or unmix.", "cell": "Number 1 of 3. One cell's values scatter about the glass's.", "atoms_in_the_cell": {"B": 13, "Co": 55, "Si": 16, "Zr": 15}, "structure": {"method": "A learned potential's quench, relaxed in r²SCAN by VASP.", "cubic_cell_side_angstrom": 10.55, "positions_angstrom": {"B": [[0.8, 3.7, 2.09], [4.52, 2.43, 8.21], [10.01, 10.05, 2.83], [8.96, 6.62, 2.66], [7.05, 9.81, 4.03], [1.2, 0.13, 0.09], [0.88, 5.76, 4.62], [9.01, 5.77, 5.66], [9.46, 5.14, 9.58], [8.91, 1.73, 1.63], [4.09, 5.78, 7.39], [2.49, 0.15, 6.92], [2.35, 5.34, 7.65]], "Co": [[6.48, 1.2, 4.4], [9.95, 7.06, 4.46], [8.97, 9.44, 4.61], [3.5, 7.78, 1.88], [5.73, 4.51, 1.35], [8.4, 0.64, 3.12], [4.02, 0.37, 8.33], [1.81, 1.97, 5.8], [1.66, 9.86, 2.1], [0.24, 1.92, 0.83], [9.57, 6.49, 0.61], [9.55, 10.32, 0.97], [7.18, 6.53, 1.9], [2.6, 6.56, 10.25], [7.78, 8.88, 2.43], [0.21, 0.75, 4.11], [9.98, 2.72, 3.17], [0.56, 8.77, 0.04], [4.37, 6.91, 4.31], [0.83, 4.84, 0.34], [2.4, 10.37, 4.96], [5.66, 4.22, 8.09], [8.3, 1.7, 10.3], [1.61, 9.65, 8.45], [3.47, 3.78, 7.15], [2.98, 1.03, 0.48], [0.15, 5.5, 2.7], [0.68, 4.78, 8.58], [1.33, 8.1, 6.13], [7.92, 10.02, 9.26], [7.36, 8.02, 8.06], [9.13, 7.9, 6.48], [9.82, 3.99, 5.26], [10.27, 0.47, 9.27], [0.33, 6.05, 6.55], [5.13, 3.0, 3.56], [8.04, 3.65, 8.83], [6.74, 2.09, 1.73], [5.23, 9.49, 4.68], [2.3, 7.19, 8.07], [10.13, 2.78, 7.28], [2.26, 3.16, 0.68], [1.79, 7.21, 3.64], [6.29, 1.59, 8.35], [10.13, 8.19, 2.31], [5.43, 0.7, 10.4], [6.21, 3.06, 10.14], [8.34, 5.15, 3.82], [6.05, 8.55, 0.46], [8.92, 1.67, 5.32], [4.89, 7.02, 8.88], [8.64, 5.6, 7.59], [5.06, 5.07, 5.63], [2.65, 5.79, 5.63], [1.35, 3.93, 4.1]], "Si": [[8.51, 1.46, 7.92], [5.61, 7.99, 2.71], [1.29, 3.99, 6.47], [5.66, 9.41, 8.85], [7.7, 2.95, 3.56], [6.07, 5.13, 3.52], [4.85, 6.53, 0.65], [10.11, 3.0, 9.55], [1.28, 7.04, 1.38], [3.29, 8.84, 3.78], [8.46, 8.35, 0.28], [4.48, 2.63, 1.35], [0.67, 9.07, 4.21], [6.25, 6.22, 7.19], [3.4, 3.61, 4.89], [7.29, 0.02, 0.99]], "Zr": [[7.16, 7.33, 4.84], [7.25, 3.6, 6.18], [7.13, 5.95, 9.85], [3.18, 5.07, 2.47], [3.33, 9.07, 10.27], [4.93, 0.11, 2.41], [7.15, 10.22, 6.45], [2.31, 1.82, 3.05], [3.79, 4.46, 9.77], [8.7, 4.14, 1.24], [1.96, 1.89, 8.59], [4.42, 1.32, 5.92], [10.21, 7.46, 8.74], [3.97, 8.56, 6.71], [0.0, 10.53, 6.61]]}}, "density": {"method": "The volume that VASP's r²SCAN gave after the learned potential's quench.", "known_error": "Against 31 measured amorphous metals it was 3% high on average, and its root-mean-square error in a change was 9%.", "g_per_cm3": 7.35}}